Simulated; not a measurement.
{"formula": "SrMgAsF", "space_group": "P4/nmm", "property": "lattice thermal conductivity", "of": {"temperature_K": 300}, "method": {"name": "the phonons' Boltzmann equation with three-phonon, four-phonon and isotope scattering, and wave-like tunnelling between branches, on forces from r²SCAN", "program": "The DFT code, phono3py 4.13 and FourPhonon 1.3, with our own scripts for the force constants", "known_error": "In our test of r²SCAN near 300 K on 44 crystals that are bonded in three dimensions, it lay typically 13% above single crystals' measured values and 50% above polycrystals', and one in ten was off by a factor of 2."}, "notes": ["The crystal is taken as perfectly ordered, and any mixing of its elements on one kind of site, as in a solid solution, would usually lower the conductivity, and greatly if their masses differ widely.", "The conductivity is a mean over directions, for the perfect lattice as it is at 0 K, whether or not that survives to this temperature.", "The force constants were fitted to the forces in 90 randomly displaced supercells, with Born charges found by perturbation theory with r²SCAN.", "The strongest bonds set the cubic forces' share, which says little of a loosely held atom.", "The carriers' medians are weighted by the heat that each mode carries, and that of the free path needn't be the product of the other two. These medians follow whichever modes still carry the heat, so more scattering can raise them.", "The carriers' speed along a direction is only its part that way, and the figures that name no direction are of the mean.", "Branches are counted from the lowest at each wavevector.", "The phonons' mesh has 1,183 wavevectors, and a listed mode's share of the heat is that of all its equivalent wavevectors together. The modes nearest Γ also stand for the longer waves that the mesh misses, so their shares, and those of the lowest frequencies, depend on the mesh.", "Tunnelling between branches is in the conductivity, and is left out of the shares of the heat and of the medians.", "Wavevectors q are in the reciprocal axes of the conventional cell.", "The remaining notes are on the crystal's structure and ground state.", "The gap in r²SCAN is typically 20 to 30% too narrow, by our tests."], "values": {"conductivity_W_per_m_K": 5.4, "conductivity_by_axis_W_per_m_K": {"a": 6.7, "b": 6.7, "c": 2.8}, "isotopically_pure_conductivity_W_per_m_K": 5.5, "conductivity_in_100_nm_grains_W_per_m_K": 3.9, "conductivity_by_axis_within_one_100_nm_grain_W_per_m_K": {"a": 5.1, "b": 5.1, "c": 1.4}, "frequency_below_which_heat_is_carried_in_100_nm_grains_cm-1": {"50%": 90, "90%": 258}, "percent_of_heat_by_the_lowest_three_branches_in_100_nm_grains": 44, "lattice_thermal_diffusivity_mm2_per_s": 2.9, "isochoric_heat_capacity_MJ_per_m3_K": 1.84, "heat_carriers": {"median_free_path_nm": 15, "median_speed_km_per_s": 2.2, "median_lifetime_ps": 7.0, "percent_of_heat_capacity_that_carries_half_the_heat": 3.4}, "heat_carriers_along_the_best_direction": {"median_speed_km_per_s": 1.7, "median_lifetime_ps": 6.0, "percent_of_heat_capacity_that_carries_half_the_heat": 3.4}, "heat_carriers_along_the_worst_direction": {"median_speed_km_per_s": 2.1, "median_lifetime_ps": 30, "percent_of_heat_capacity_that_carries_half_the_heat": 0.13}, "frequency_below_which_heat_is_carried_cm-1": {"50%": 67, "90%": 245}, "percent_of_heat_by_frequency_cm-1": {"0 to 50": 38, "50 to 100": 31, "100 to 150": 15, "150 to 200": 1, "200 to 250": 6, "250 to 300": 5, "over 300": 3}, "percent_of_heat_by_branch": {"1": 18, "2": 17, "3": 22, "4": 6, "5": 6, "6": 5, "7 to 24": 27}, "modes_that_carry_the_most_heat": [{"branch": 3, "at": "q = (1/13, 0, 0)", "equivalent_wavevectors": 4, "frequency_cm-1": 32, "speed_km_per_s": 5.1, "lifetime_ps": 59, "percent_of_heat": 4.8}, {"branch": 3, "at": "q = (0, 0, 1/7)", "equivalent_wavevectors": 2, "frequency_cm-1": 21, "speed_km_per_s": 4.1, "lifetime_ps": 210, "percent_of_heat": 4.6}, {"branch": 1, "at": "q = (1/13, 0, 1/7)", "equivalent_wavevectors": 8, "frequency_cm-1": 20, "speed_km_per_s": 2.5, "lifetime_ps": 82, "percent_of_heat": 2.5}, {"branch": 2, "at": "q = (1/13, 0, 0)", "equivalent_wavevectors": 4, "frequency_cm-1": 16, "speed_km_per_s": 2.7, "lifetime_ps": 91, "percent_of_heat": 2.2}, {"branch": 3, "at": "q = (1/13, 0, 1/7)", "equivalent_wavevectors": 8, "frequency_cm-1": 38, "speed_km_per_s": 4.6, "lifetime_ps": 18, "percent_of_heat": 2.1}, {"branch": 3, "at": "q = (1/13, 1/13, 0)", "equivalent_wavevectors": 4, "frequency_cm-1": 40, "speed_km_per_s": 4.4, "lifetime_ps": 32, "percent_of_heat": 1.6}, {"branch": 2, "at": "q = (1/13, 1/13, 0)", "equivalent_wavevectors": 4, "frequency_cm-1": 29, "speed_km_per_s": 3.2, "lifetime_ps": 58, "percent_of_heat": 1.6}, {"branch": 2, "at": "q = (1/13, 1/13, 1/7)", "equivalent_wavevectors": 8, "frequency_cm-1": 32, "speed_km_per_s": 3.1, "lifetime_ps": 29, "percent_of_heat": 1.2}], "heat_capacity_weighted_anharmonic_linewidth_percent_of_frequency": 1.7, "cubic_forces_at_classical_thermal_displacements_percent_of_harmonic": 19, "four_phonon_percent_of_heat_carrying_phonons_scattering": 9, "tunnelling_percent_of_conductivity": 3}, "structure": {"origin_choice": 2, "cell": {"a": 4.261, "c": 9.153}, "sites": [["Sr", "2c", 0.25, 0.25, 0.3567], ["Mg", "2a", 0.75, 0.25, 0], ["As", "2c", 0.25, 0.25, 0.8263], ["F", "2b", 0.75, 0.25, 0.5]], "relaxed_in": "r²SCAN", "starting_structure": "a calculated one, made by putting other elements into a structure from the Materials Project or the Crystallography Open Database and relaxing it with the learned potential PET-OMat"}, "ground_state": {"method": "r²SCAN", "program": "dft", "energy_above_hull_meV_per_atom": 19, "magnetic_order": "none"}, "notes_on_the_results": {"notes": ["The conductivity would be 11% higher without four-phonon scattering, and 6% lower in the relaxation-time approximation.", "Our own correction for the longest sound waves, which phono3py's mesh samples poorly, gives 9% of the conductivity.", "The grains' walls are taken to scatter every phonon. The conductivity in grains includes 0.14 W/(m K) of tunnelling, which was calculated again with the walls' scattering added to the modes' widths. The values by axis within one grain include tunnelling.", "By the fitted force constants, the lowest optical mode at Γ is 67 cm⁻¹, moving the atoms mostly perpendicular to c, with 42% of its kinetic energy on Sr, 38% on As and 14% on Mg; and the lowest mode of the waves that double the cell, at Z, is 43 cm⁻¹, moving the atoms mostly perpendicular to c, with 83% of its kinetic energy on Sr and 16% on F. A mode can be low because its atoms are heavy, so these shares needn't show which atom is held most loosely.", "A separate calculation of its harmonic spectrum, by frozen waves, found no imaginary mode at its own wavevectors."]}, "run_times": {"this_property": ["Drawing of randomly displaced supercells: 1 s on 4 vCPUs (AMD EPYC).", "r²SCAN single point, 84 runs: from 12 s (24 atoms, 12 k-points) to 42 s (40 atoms, 2×2×2 k-mesh) on 4 vCPUs (AMD EPYC), summing to 34 min.", "r²SCAN single point, 10 runs: from 11 s (24 atoms, 36 k-points) to 26 s (40 atoms, 3×3×3 k-mesh) on 16 vCPUs (AMD EPYC), summing to 2.8 min.", "r²SCAN DFPT permittivity and Born charges with their ground state (8 atoms, 100 k-points, 324-point k-mesh for the density and further k-points of its own for the field's response): 62 s on 4 vCPUs (AMD EPYC).", "phono3py and FourPhonon, phonon Boltzmann transport with three-phonon scattering and randomly sampled four-phonon processes, after a fit of force constants to given forces (8 atoms, 1,183 three-phonon q-points): 2.9 min on 16 vCPUs (AMD EPYC).", "Together these used 3.8 vCPU-hours."]}}